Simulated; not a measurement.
{"material": "amorphous SiO₂/largely crystalline HfO₂ with an oxide layer of 75% Dy and 25% Ta", "family": "dipole layers between amorphous silica and largely crystalline hafnia", "design": {"dopant": "Dy", "codopant": "Ta", "share": 25}, "added_cations_1e14_per_cm2": {"Dy": 5.44, "Ta": 1.81}, "method": "Learned potentials made this structure. NEP89 quenched the two films, and PET-MAD relaxed them, and then, with every mass set to 25 u, melted the middle of the stack at 5000 K, held it at 3200 K for 4.5 ps, cooled it to 1400 K in 9 ps and then to 100 K, and relaxed it. r²SCAN in our DFT code at 500 eV (PAW, Γ point, dipole correction) then relaxed it for up to 12 steps, towards 0.12 eV/Å. Atoms tagged 0 stayed where the potentials put them, and those tagged 2 moved as one body. The undoped stacks' and crystalline oxides' values were calculated beforehand in our DFT code, with the same PAW files. A threshold shift is the vacuum step of a blank, which is the same stack with a layer of HfO₂, less this stack's. The learned potential is poor for open 4f shells, so it melted Y in place of Dy, and only the DFT relaxation tells the two apart. There Dy is trivalent, with its 4f electrons held in the core, so their levels are left out of the gap.", "check_against_measurements": "This method missed its check: for six elements, differences between mean shifts were 0.32 V off, where 0.25 was allowed and predicting no change gives 0.44. That supports a large change's direction, and not its size. The other quantities are unchecked. Measured with Dy alone, in other stacks: about −0.25 V from a 1 nm cap, of which an unknown share reached the interface (Van Elshocht et al., Journal of Vacuum Science and Technology B 27, 209, 2009).", "limits": "There is no silicon channel, gate metal or fixed charge, and the layer was put at the interface by hand. The potentials have no explicit long-range electrostatics. PET-MAD's energies favour large dipoles more than r²SCAN's do, so it probably exaggerates differences between layers. The slab's free faces can set its gap. The melt's height is fixed by an assumed volume for each oxide, which the added thickness mostly repeats.", "note": "This is one small glass. Its step scatters from glass to glass by 0.6 to 1.2 V, depending on the layer, so only the mean of many is a prediction. A state's shares are as our DFT code divides it among the atoms, and another division would give other shares.", "caution": "Some of these results are doubtful; see the notes after them.", "zero_of_the_shifts": "The blank only adds HfO₂ to HfO₂, which should shift nothing, yet its vacuum step lies 0.26 ± 0.05 V from that of the stack with no layer, for an unknown cause. So the zero of these shifts is unsure by about that much, and those from the blank were mostly more negative than the measured ones.", "threshold_shift_of_all_cells_V": {"mean": -0.302, "standard_error": 0.072, "cells": 127, "mean_from_the_stack_with_no_layer": -0.039}, "r2SCAN": {"vacuum_step_hafnia_less_silica_eV": -1.981, "slab_gap_eV": 3.996, "highest_filled_state_shares": {"O": 0.94, "Si": 0.04, "Hf": 0.0, "Ta": 0.01, "Dy": 0.02}, "lowest_empty_state_shares": {"O": 0.4, "Si": 0.0, "Hf": 0.59, "Ta": 0.0, "Dy": 0.0}, "threshold_shift_V": 0.41, "largest_force_left_eV_per_angstrom": 0.066, "dopants": {"Dy": {"effective_coordination_number": 5.29, "oxygen_bond_angstrom": 2.254, "share_of_its_oxygens_on_Si": 0.35, "share_of_its_oxygens_on_Hf": 0.48}, "Ta": {"effective_coordination_number": 4.81, "oxygen_bond_angstrom": 1.929, "share_of_its_oxygens_on_Si": 0.3, "share_of_its_oxygens_on_Hf": 0.3}}, "Si_O_Si_bridges": 43, "oxygens_on_one_Si": 10, "O_O_bonds": 0}, "structure_from_the_learned_potentials": {"cell_angstrom": [10.5, 10.5, 29.0], "elements": "O Si Si O O Si Si O O Si O O O O O O Si Si O O O O O Si O O O O O Si O O Si Si Si O O O O O Si O Si O O Si O Si O O O O O O Si Si Si O Si O Si O O O O O Si Si Si O O O O O O O Hf O O Hf Hf O Hf O Hf O O Hf O O O Hf O O Hf O Hf O O Hf O O O O Hf O O O Hf Hf O O O Hf O Hf O Hf O O O Hf O Hf O Hf O O O Hf O O Hf O O Hf O Hf O O O Hf O O Ta O Dy O O O O Ta Dy O O O Dy O O Dy O O O O Dy Dy", "tags": "0111011010010010000011001111000001011000110100110100011000110100110110001221211212112121121222211112112222122112222121112112211212111221221121221111111111111111111111", "positions_angstrom": [[3.617, 1.126, 7.224], [10.417, 9.759, 10.948], [8.883, 1.612, 11.842], [0.298, 0.447, 9.87], [2.63, 7.328, 5.397], [6.197, 4.693, 13.635], [3.205, 1.639, 11.43], [6.095, 4.151, 5.634], [5.365, 6.116, 13.47], [1.507, 3.139, 6.02], [9.418, 0.23, 5.851], [1.313, 7.804, 9.57], [2.141, 4.634, 5.781], [0.182, 6.115, 5.843], [6.228, 2.794, 9.927], [10.441, 2.784, 5.688], [6.279, 2.517, 5.825], [1.749, 6.162, 6.173], [7.219, 9.412, 6.703], [8.988, 1.961, 7.774], [2.073, 2.4, 12.324], [7.703, 4.91, 14.133], [2.459, 2.173, 5.123], [8.832, 9.543, 6.804], [6.322, 4.169, 12.124], [3.569, 8.849, 10.156], [7.669, 7.352, 12.543], [1.233, 5.134, 12.841], [9.32, 8.074, 6.408], [2.61, 7.685, 8.493], [4.846, 8.746, 6.164], [6.202, 2.205, 7.424], [6.778, 5.261, 6.625], [6.079, 7.438, 12.733], [9.443, 6.507, 6.779], [8.725, 1.694, 10.211], [7.281, 1.757, 12.22], [1.699, 2.822, 7.615], [9.465, 6.393, 8.411], [7.808, 2.2, 5.373], [4.051, 4.144, 15.597], [5.498, 7.511, 11.202], [3.26, 8.761, 5.941], [9.587, 8.483, 10.402], [5.09, 1.649, 5.108], [9.194, 1.832, 6.149], [2.943, 1.734, 9.805], [2.84, 9.133, 11.676], [9.324, 9.931, 8.302], [10.136, 6.014, 10.866], [3.969, 6.852, 8.807], [2.619, 8.9, 7.418], [6.53, 4.688, 8.125], [3.385, 0.128, 11.961], [6.13, 2.688, 11.518], [3.077, 2.262, 8.251], [6.088, 8.315, 7.07], [6.265, 6.781, 6.58], [10.288, 7.107, 9.734], [10.22, 4.657, 14.704], [3.602, 1.123, 5.593], [4.627, 2.275, 11.859], [8.343, 5.433, 6.28], [1.749, 6.509, 7.781], [9.368, 0.01, 12.056], [9.722, 7.748, 14.219], [5.746, 3.326, 8.502], [9.471, 0.937, 8.981], [4.857, 7.863, 9.778], [5.972, 8.356, 8.703], [3.092, 10.142, 5.09], [4.138, 3.494, 8.351], [1.74, 6.876, 15.8], [0.308, 7.912, 21.886], [0.357, 9.663, 23.841], [9.426, 9.707, 19.877], [1.723, 9.661, 22.366], [1.718, 4.327, 18.228], [6.75, 0.867, 18.291], [6.972, 2.654, 22.384], [0.11, 7.899, 19.798], [5.56, 0.909, 21.896], [7.926, 2.521, 18.462], [4.225, 2.816, 19.774], [9.563, 4.405, 23.476], [8.444, 2.701, 16.461], [8.415, 9.659, 23.906], [0.282, 4.509, 19.67], [4.106, 8.231, 17.875], [8.083, 4.404, 22.098], [9.454, 6.135, 20.054], [6.971, 6.155, 22.384], [3.158, 9.659, 23.9], [8.417, 6.158, 23.906], [1.722, 2.66, 22.363], [6.674, 9.629, 20.154], [5.249, 7.854, 19.753], [9.513, 4.846, 17.864], [8.745, 0.763, 14.562], [6.975, 9.656, 22.38], [1.455, 9.688, 20.244], [4.133, 9.56, 20.118], [5.601, 2.654, 23.857], [5.556, 4.404, 21.898], [1.721, 6.161, 22.366], [2.838, 7.911, 22.082], [5.373, 3.782, 14.688], [8.086, 7.906, 22.093], [9.562, 7.907, 23.476], [5.479, 4.41, 19.833], [4.329, 5.996, 19.36], [5.557, 7.9, 21.897], [8.416, 2.654, 23.91], [9.564, 0.908, 23.475], [5.602, 6.153, 23.857], [2.77, 9.681, 18.629], [0.306, 4.41, 21.885], [5.348, 0.849, 19.778], [1.471, 0.9, 18.242], [9.492, 2.717, 19.684], [0.359, 2.66, 23.842], [2.747, 2.545, 18.433], [6.716, 2.57, 20.247], [4.305, 4.408, 23.478], [5.601, 9.657, 23.847], [8.722, 4.577, 15.915], [1.457, 6.216, 20.173], [2.84, 0.909, 22.08], [9.273, 0.801, 17.912], [4.305, 7.907, 23.478], [1.387, 8.125, 18.193], [3.969, 0.786, 18.267], [0.091, 0.914, 19.73], [2.836, 4.413, 22.082], [0.358, 6.158, 23.843], [7.954, 9.606, 18.371], [0.311, 0.914, 21.884], [4.306, 0.907, 23.477], [0.293, 10.026, 15.985], [1.472, 2.645, 20.21], [8.088, 0.907, 22.09], [8.035, 6.17, 18.602], [3.159, 2.66, 23.893], [3.159, 6.162, 23.898], [1.01, 3.419, 13.566], [7.692, 9.17, 16.296], [2.721, 6.322, 17.726], [5.992, 8.528, 13.968], [2.748, 4.049, 14.599], [6.71, 6.165, 20.276], [0.66, 2.254, 15.16], [9.869, 1.117, 15.919], [8.207, 9.233, 13.919], [3.892, 3.267, 16.917], [7.673, 6.236, 16.493], [9.866, 2.699, 12.565], [10.454, 7.954, 16.233], [6.884, 4.336, 18.358], [6.675, 7.843, 18.333], [9.457, 6.029, 12.866], [9.249, 7.859, 18.184], [1.229, 9.331, 11.748], [3.22, 8.007, 12.733], [4.204, 5.756, 15.984], [6.03, 7.689, 16.184], [2.722, 6.332, 14.006]]}, "structure_after_r2SCAN": {"cell_angstrom": [10.5, 10.5, 29.0], "elements": "O Si Si O O Si Si O O Si O O O O O O Si Si O O O O O Si O O O O O Si O O Si Si Si O O O O O Si O Si O O Si O Si O O O O O O Si Si Si O Si O Si O O O O O Si Si Si O O O O O O O Hf O O Hf Hf O Hf O Hf O O Hf O O O Hf O O Hf O Hf O O Hf O O O O Hf O O O Hf Hf O O O Hf O Hf O Hf O O O Hf O Hf O Hf O O O Hf O O Hf O O Hf O Hf O O O Hf O O Ta O Dy O O O O Ta Dy O O O Dy O O Dy O O O O Dy Dy", "tags": "0111011010010010000011001111000001011000110100110100011000110100110110001221211212112121121222211112112222122112222121112112211212111221221121221111111111111111111111", "positions_angstrom": [[3.617, 1.126, 7.224], [10.47, 9.733, 10.878], [8.935, 1.586, 11.818], [0.342, 0.429, 9.809], [2.63, 7.328, 5.397], [6.317, 4.612, 13.48], [3.288, 1.557, 11.388], [6.095, 4.151, 5.634], [5.52, 6.066, 13.45], [1.507, 3.139, 6.02], [9.418, 0.23, 5.851], [1.336, 7.833, 9.561], [2.141, 4.634, 5.781], [0.182, 6.115, 5.843], [6.244, 2.684, 9.871], [10.441, 2.784, 5.688], [6.279, 2.517, 5.825], [1.749, 6.162, 6.173], [7.219, 9.412, 6.703], [8.988, 1.961, 7.774], [2.116, 2.264, 12.251], [7.86, 4.714, 13.872], [2.459, 2.173, 5.123], [8.832, 9.543, 6.804], [6.294, 4.171, 11.944], [3.602, 8.848, 10.128], [7.76, 7.199, 12.399], [1.362, 5.015, 12.71], [9.32, 8.074, 6.408], [2.61, 7.685, 8.493], [4.846, 8.746, 6.164], [6.202, 2.205, 7.424], [6.778, 5.261, 6.625], [6.19, 7.357, 12.603], [9.443, 6.507, 6.779], [8.792, 1.72, 10.196], [7.338, 1.771, 12.202], [1.699, 2.822, 7.615], [9.465, 6.393, 8.411], [7.808, 2.2, 5.373], [4.207, 4.019, 15.431], [5.512, 7.392, 11.135], [3.26, 8.761, 5.941], [9.63, 8.432, 10.4], [5.09, 1.649, 5.108], [9.194, 1.832, 6.149], [2.995, 1.68, 9.784], [2.879, 9.111, 11.641], [9.324, 9.931, 8.302], [10.285, 5.932, 10.766], [3.969, 6.852, 8.807], [2.619, 8.9, 7.418], [6.53, 4.688, 8.125], [3.505, 0.063, 11.947], [6.167, 2.636, 11.455], [3.077, 2.262, 8.251], [6.088, 8.315, 7.07], [6.265, 6.781, 6.58], [10.336, 7.081, 9.693], [10.359, 4.6, 14.598], [3.602, 1.123, 5.593], [4.68, 2.226, 11.856], [8.343, 5.433, 6.28], [1.749, 6.509, 7.781], [9.395, -0.026, 11.96], [9.84, 7.648, 13.959], [5.746, 3.326, 8.502], [9.497, 0.94, 8.961], [4.864, 7.845, 9.75], [5.972, 8.356, 8.703], [3.092, 10.142, 5.09], [4.138, 3.494, 8.351], [1.858, 6.692, 15.558], [0.394, 7.699, 21.555], [0.443, 9.45, 23.51], [9.513, 9.489, 19.58], [1.809, 9.448, 22.035], [1.778, 4.102, 17.921], [6.826, 0.652, 17.982], [7.058, 2.441, 22.054], [0.192, 7.694, 19.481], [5.647, 0.696, 21.565], [8.001, 2.299, 18.181], [4.301, 2.583, 19.506], [9.65, 4.192, 23.146], [8.561, 2.511, 16.225], [8.502, 9.446, 23.575], [0.343, 4.303, 19.351], [4.196, 8.027, 17.576], [8.169, 4.191, 21.767], [9.531, 5.944, 19.777], [7.058, 5.942, 22.053], [3.245, 9.446, 23.57], [8.504, 5.946, 23.575], [1.809, 2.447, 22.032], [6.753, 9.412, 19.838], [5.325, 7.651, 19.44], [9.608, 4.674, 17.602], [8.856, 0.664, 14.367], [7.061, 9.443, 22.049], [1.55, 9.497, 19.918], [4.211, 9.365, 19.8], [5.688, 2.442, 23.526], [5.642, 4.191, 21.567], [1.808, 5.948, 22.035], [2.924, 7.699, 21.751], [5.543, 3.673, 14.544], [8.172, 7.693, 21.762], [9.648, 7.694, 23.145], [5.547, 4.192, 19.499], [4.406, 5.791, 19.082], [5.644, 7.687, 21.566], [8.502, 2.441, 23.579], [9.65, 0.695, 23.144], [5.689, 5.94, 23.526], [2.858, 9.482, 18.3], [0.392, 4.197, 21.554], [5.422, 0.644, 19.453], [1.538, 0.71, 17.906], [9.581, 2.512, 19.384], [0.445, 2.448, 23.511], [2.826, 2.343, 18.15], [6.793, 2.363, 19.93], [4.391, 4.196, 23.147], [5.687, 9.444, 23.516], [8.8, 4.386, 15.685], [1.551, 6.008, 19.823], [2.926, 0.696, 21.749], [9.353, 0.59, 17.655], [4.391, 7.695, 23.147], [1.476, 7.93, 17.895], [4.047, 0.59, 17.941], [0.181, 0.7, 19.418], [2.922, 4.2, 21.751], [0.444, 5.946, 23.512], [8.035, 9.388, 18.07], [0.397, 0.701, 21.553], [4.392, 0.694, 23.146], [0.38, 9.827, 15.712], [1.563, 2.422, 19.892], [8.175, 0.694, 21.759], [8.111, 5.979, 18.317], [3.246, 2.447, 23.562], [3.245, 5.949, 23.567], [1.122, 3.321, 13.474], [7.794, 8.979, 16.024], [2.781, 6.109, 17.496], [6.093, 8.492, 13.776], [2.9, 3.892, 14.452], [6.784, 5.946, 19.955], [0.785, 2.143, 15.064], [10.0, 0.942, 15.72], [8.312, 9.128, 13.748], [4.087, 3.173, 16.775], [7.724, 6.037, 16.214], [9.937, 2.662, 12.529], [10.567, 7.747, 15.951], [6.978, 4.122, 18.049], [6.755, 7.636, 18.029], [9.574, 5.894, 12.724], [9.332, 7.65, 17.882], [1.282, 9.373, 11.714], [3.243, 7.946, 12.653], [4.33, 5.628, 15.807], [6.065, 7.482, 15.895], [2.866, 6.185, 13.803]]}, "notes_on_the_results": {"known_limit": "Where our DFT code holds a lanthanide's 4f shell in the core, it uses pslibrary's PAW files with an added f projector. That projector was set by agreement with VASP, so a repeat in VASP isn't wholly independent. "}, "run_times": ["melt and quench of 2 cells with the learned potential PET-MAD, 64 runs (166 atoms): 2,088 to 6,981 s each on 4 vCPUs (AMD EPYC, Intel Xeon).", "r²SCAN relaxation in our DFT code, 127 runs (166 atoms): 126 to 1,321 s each on 16 vCPUs (AMD EPYC, Intel Xeon).", "HSE06 single point in our DFT code, 4 runs (166 atoms): 553 to 970 s each on 16 vCPUs (AMD EPYC, Intel Xeon)."]}